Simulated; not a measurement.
{"formula": "Zr8C3N4", "space_group": "C2/m", "property": "optical response and colour of a metal", "method": {"name": "r²SCAN", "program": "dft", "known_error": "In our tests on 21 metals, its reflectance near 633 nm missed the measured one by 4 percentage points in the median, but by 19 to 28 in copper, TiN and AuAl₂, and in an earlier test by 38 in VN."}, "notes": ["The spectrum is that of independent particles, without local fields or spin–orbit coupling. The free electrons' damping isn't calculated, but taken as 0.1 eV. The transitions between bands are smeared by 0.1 eV, and their lifetimes, which would smooth peaks and dips, are left out.", "A reflectance is a flat surface's at normal incidence, and the colour is that of its mirror reflection in daylight. They and ε are means over polarisations. The film is free-standing and has that mean ε, and the sunlight is AM1.5G. The sphere is far smaller than the wavelength, and a value for a range is a mean over photon energy.", "The lowest plasmon is taken as the first energy at which ε₁ rises through zero with an ε₂ under 2, or under 5 if that zero is sharp. The strongest peak of energy loss can lie far higher. Over 8 eV ε₁ often grazes zero, so the plasmon can be many eV wide, and another zero could have counted. Its energy hasn't been tested against measurement."], "values": {"unscreened_plasma_energy_of_free_electrons_eV": 3.65, "least_unscreened_plasma_energy_over_polarisations_eV": 3.43, "polarisation_of_plasmon_and_onset": "in the direction in which the crystal conducts best", "lowest_plasmon_eV": 17.3, "interband_onset_eV": null, "reflectance_percent": {"450 nm": 38, "550 nm": 53, "633 nm": 53, "650 nm": 54}, "permittivity_at_633_nm": {"ε1": -2.4, "ε2": 16}, "interband_ε2": {"0.5 eV": 52, "0.75 eV": 44, "1 eV": 36, "1.25 eV": 26, "1.5 eV": 17, "2 eV": 15, "3 eV": 7.9, "5 eV": 8.1}, "plasmonic_quality_−ε1/ε2_at_633_nm": 0.15, "colour_CIELAB": {"L*": 76, "a*": 0, "b*": 14, "C*": 14}, "sunlight_absorbed_by_an_opaque_piece_percent": 45, "daylight_through_a_10_nm_film_percent": 35, "width_of_hyperbolic_range_eV": 0.0, "absorption_of_a_small_sphere_in_water_um2_per_um3": {"400 to 700 nm": 23, "700 to 1350 nm": 6.5}, "mean_interband_ε2_from_800_to_2500_nm": 34}, "structure": {"cell": {"a": 9.271, "b": 9.289, "c": 6.561, "beta": 134.9}, "sites": [["Zr", "4g", 0, 0.2486, 0], ["Zr", "4h", 0, 0.2567, 0.5], ["Zr", "4i", 0.2567, 0, 0.0146], ["Zr", "4i", 0.2563, 0, 0.5006], ["C", "2a", 0, 0, 0], ["C", "4f", 0.25, 0.25, 0.5], ["N", "2b", 0, 0.5, 0], ["N", "2d", 0, 0.5, 0.5], ["N", "4e", 0.25, 0.25, 0]], "relaxed_in": "r²SCAN", "starting_structure": "a calculated one from the Alexandria database"}, "ground_state": {"method": "r²SCAN", "program": "dft", "energy_above_hull_meV_per_atom": 24, "magnetic_order": "none"}, "notes_on_the_results": {"notes": ["The free electrons' plasma energy is 3.65 eV (3.9 at 17° from a, 3.6 along b and 3.4 at 28° from c). The plasmon is given for light polarised in the direction in which the crystal conducts best. That polarisation's ε₁ first rises through zero at 2.57 eV, but with an ε₂ of 7.7 that is too damped to count as a plasmon. The lowest zero that is sharp, or has little loss, is the plasmon at 17.30 eV.", "For light polarised in the direction in which the crystal conducts best, the ε₂ of the transitions between bands is already over 1 at 0.3 eV, the lowest energy that is looked at, so no onset is given. A clear window, in which it stays under 1 just above the plasmon, is looked for only where the plasmon lies under 5 eV.", "The absorption of a small sphere of it in water has no strong, clear peak between 0.5 and 5 eV. The sphere's plasmon needs ε₁ near −3.5 and a small ε₂.", "From 0.71 eV to 0.97 eV, ε₁ is negative for one polarisation and positive for another, and that is the widest of several such stretches. But to count as hyperbolic it has to be larger in size than ε₂ in both, and no such range is 0.05 eV wide. Within that stretch it comes nearest at 0.82 eV, where ε is −13 + 51i at 15° from a and 1.3 + 40i at 30° from c."]}, "run_times": {"this_property": ["r²SCAN single point with independent-particle optics (15 atoms, 300 k-points, 103 empty bands): 50 min on 16 vCPUs (AMD EPYC)."]}}